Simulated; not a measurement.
{"title": "HF breaking the Si–Si chain bond of (*Si)(*SiH)₂Si(NH₂), on Si(110), with one H on each top Si atom", "sort": "cleavage of a chain bond", "process": "chemical etching, by neutral molecules or atoms in a vacuum, with no ions, light or solvent", "equation": "(*Si)(*SiH)₂Si(NH₂) + HF(g) → (*Si)(*SiH)SiF(NH₂) + *SiH₂", "notation": "A star marks an atom that is bound to the rest of the solid, a dot a dangling bond, and (g) one molecule or atom in the gas.", "surface": "Si(110), with one H on each top Si atom. On the reacting Si atom, NH₂ took the place of H.", "molecules": ["HF, hydrogen fluoride"], "series": [{"series": "A molecule breaks one of a surface atom's bonds (the proton's relay: none; the surface: Si(110), with one H on each top Si atom; the site: 1; the bond: to *SiH (a chain bond); the atom's end groups: (NH₂); the atom's bonds to the solid: 3)", "what_changes": "the etchant", "here": "HF"}, {"series": "A molecule breaks one of a surface atom's bonds (the etchant: HF; the proton's relay: none; the surface: Si(110), with one H on each top Si atom; the site: 1; the bond: to *SiH (a chain bond); the atom's bonds to the solid: 3)", "what_changes": "the atom's end groups", "here": "(NH₂)"}, {"series": "A molecule breaks one of a surface atom's bonds (the etchant: HF; the proton's relay: none; the atom's end groups: (NH₂); the atom's bonds to the solid: 3; the kind of bond: one to the solid)", "what_changes": "the surface and its site, and where an atom has unlike bonds the one that breaks", "here": "Si(110), with one H on each top Si atom; site 1; (*Si)(*SiH)₂Si(NH₂); bond to *SiH (a chain bond)"}], "method": {"slab": "The slab was cut from the bulk crystal, with 5 atomic layers and an H-capped back. The lowest layer and its H are held. For this record DFT relaxed all but the 24 held atoms of the slab's 86 (Si₆₀NH₂₅), in a periodic cell of 11.53 by 10.87 Å at 90° (1.25 nm²) that is 25 Å high. The cell's sides and the held atoms' places were set beforehand, with our DFT code, another plane-wave PAW code.", "dft": "Plane-wave PAW DFT in VASP 6.6.1, with a cutoff of 500 eV, a 2×2 mesh of k-points shifted from Γ by 0.5 and 0.5 of a step, Gaussian smearing of 0.01 eV and a dipole correction. Each gas is one molecule in a box, at the same cutoff. The PAW datasets are VASP's F_GW_new, H_GW, N_GW_new and Si, whose projectors are applied in real space on slabs. Structures were converged on r²SCAN+rVV10's own forces, to 0.03 eV/Å unless a doubt says otherwise, by our optimiser, in which a learned potential only chooses the next point. Each energy is then a single point from a fresh start, with its total moment held at a whole number. Where a closed shell on a slab had orbitals that polarise easily, or a narrow gap, a start with opposed moments was tried too, and a triplet if that won, if the gap was narrow or, in r²SCAN+rVV10, if one atom had filled and empty levels close together. A molecule with a small gap was tried at other total moments. Other methods began from r²SCAN+rVV10's moments, and on a slab kept an open shell's total. The lowest state is given, and that search can miss a lower one. The values in HSE06-D3(BJ), rev-vdW-DF2 and RPBE are such single points on r²SCAN+rVV10's structures, and not those methods' own minima or saddles. RPBE has no dispersion term, so can put a state that dispersion binds, as it does a large adsorbed molecule, far too high. Short launches in RPBE start each run, seed its spins, and print the charges of r²SCAN+rVV10's orbitals, which they then hold still. Their energies and forces, of which VASP can warn, aren't used. HSE06's exact exchange is on VASP's coarser grid (PRECFOCK = Fast), which by an estimate puts about 1% of such cases off by 0.02 to 0.05 eV, or over 10% of a small value.", "search": "Paths were searched with the potential PET-MAD (PET-MAD-S 1.6, learned from r²SCAN without spin), with D3(BJ) added. From 2 choices of reacting atoms it relaxed 109 poses with the bonds half made, tried to climb from 15 of them to saddles, and drove the bonds from 10 other starts, and found 10 paths, repeats included. 2 of the lowest paths were then tried in DFT. The record gives one that runs downhill from the gas if there is one, and otherwise the lowest, preferring those without side reactions. Each saddle has a negative curvature in DFT, and was followed down on both sides. A lower path, or another reaction altogether, may exist. Any barrier between the gas and the path's start wasn't searched for in DFT. Beside those counts, a second search from 33 new starts, with another learned potential, offered DFT one further path. The path that is given came from it. The lowest product was also sought by a second search, from new starts. Adsorbed forms were then sought again, by 114 relaxations on PET-MAD, this time also keeping those in which a proton passes to a base. Some began on the nearby NH₂ groups, which was only tried for hydrogen halides. DFT relaxed none of the new forms.", "clusters": "A value “on a cluster” is the slab's in HSE06-D3(BJ), plus the named method's less HSE06-D3(BJ)'s on H16FNSi6, which is cut from each structure around the reacting atoms, with H on its 10 cut bonds. A gas is its own cluster. Those runs are PySCF's, all-electron and scalar-relativistic (X2C), with density fitting and no counterpoise correction. The functionals are in x2c-TZVPPall with added diffuse functions, and the VV10 and rVV10 terms are evaluated on densities that were converged without them. CCSD(T) is on restricted Hartree–Fock orbitals in x2c-TZVPPall, with a frozen core, and without the empty natural orbitals that MP2 and HSE06 hardly fill. MP2 adds those orbitals and the step to x2c-QZVPPall with diffuse functions, without extrapolating. Whatever the cluster leaves out, such as most of a molecule's binding by dispersion, stays the hybrid's. As a test of the cut, the change from r²SCAN+rVV10 to HSE06-D3(BJ) in the barrier differs by 0.01 eV between cluster and slab, or 1% of that value. In six steps of deposition, ωB97M-V's values on a cluster lay a mean 0.07 eV (6%) from its values on the whole slab in our DFT code, mostly binding more, and 0.19 eV (25%) for one adsorption.", "zero_point_terms": "They are harmonic, from the vibrations of 14 atoms at and around the reacting bonds, with all the others held. DFT's are from central differences of 0.03 Å, which soften the turning of an X–H, so that a free H₂'s or HF's reads up to about 200i cm⁻¹. "}, "known_errors": ["Where 17 saddles from the same search were set against experiments, mostly for small molecules on silicon and metals, r²SCAN+rVV10's energy from the gas was off by 0.38 eV on average (70% of their mean size), and too low in 16. Against seven measured activation energies of eliminations from silanes, halodisilanes and germanes in the gas, r²SCAN+rVV10 with zero-point terms was off by 0.18 eV on average (8%), and missed our mark on the changes between like reactions (0.28 eV off, or about 100% of their mean size). On those molecules ωB97M-V (7%) and CCSD(T) (5%) met our marks. The highest step of one atom's removal didn't predict the measured activation energies of eight whole etches of Si and SiO₂, and missed our mark. Three of those, all by halogens or their atoms, had a stage for which no path to a stable product was found, and the other five were off by 0.8 eV on average (about 80%). These checks, and any counts of repeated searches, are from calculations in our DFT code, another code. The quickest 26 of 28 steps that were searched afresh in both codes had the same sort of outcome, though in one a search found only a part of the path. Their r²SCAN+rVV10 barriers and other energies differed by a mean 0.018 eV (under 2%), and by at most 0.05 eV but for two reaction energies (0.13 and 0.28 eV), whose searches probably found different products. The other 2 weren't compared.", "In a random 44 steps with a whole barrier, a harder search from another seed moved that by a mean 0.04 eV (3%), and lowered no highest saddle by over 0.05 eV, but in two it found only a barrier 0.3 or 0.5 eV (5 or 48%) higher. Of eight with a partial or stray path, it lowered one by 1.05 eV (75% of those barriers' mean). Of 11 with no barrier, it gave a saddle in one. ", "Energies are electronic ones, extrapolated to no smearing, with no zero-point, thermal or entropy terms and no spin–orbit coupling. They hold for this slab and coverage, and the slab's size wasn't varied for this case.", "A lower adsorbed form may still lie nearby. "], "reacting_bonds": {"mechanism_searched": "The reacting Si atom gains F, and the Si atom from which it parts gains H.", "site_and_mechanism": "directly", "bonds_to_form": ["Si49–F87", "Si58–H88"], "bonds_to_break": ["F87–H88", "Si49–Si58"]}, "outcome": "One saddle was found on the path.", "values": [{"quantity": "barrier", "definition": "The energy of the saddle less that of the adsorbed complex. The path itself starts 0.29 eV above the latter, and no barrier between those two was calculated.", "eV": {"r²SCAN+rVV10": 1.97, "CCSD(T) on a cluster": 2.31, "HSE06-D3(BJ)": 2.2, "rev-vdW-DF2": 1.93, "RPBE": 2.15, "ωB97M-V on a cluster": 2.17}, "agreement": "The slab's 3 methods with dispersion span 0.27 eV, or 14% of r²SCAN+rVV10's value.", "zero_point_term_to_add_eV": {"r²SCAN+rVV10": -0.14}}, {"quantity": "saddle's energy from the gas", "definition": "The energy of the saddle less that of the reactants apart. It's negative where the saddle lies below the gas's level.", "eV": {"r²SCAN+rVV10": 1.45, "CCSD(T) on a cluster": 1.87, "HSE06-D3(BJ)": 1.69, "rev-vdW-DF2": 1.41, "RPBE": 1.81, "ωB97M-V on a cluster": 1.7}, "agreement": "The slab's 3 methods with dispersion agree on the sign, and span 0.28 eV, or 19% of r²SCAN+rVV10's value. RPBE, without dispersion, has the same sign as r²SCAN+rVV10.", "zero_point_term_to_add_eV": {"r²SCAN+rVV10": -0.04}}, {"quantity": "reverse barrier", "definition": "The energy of the saddle less that of the path's end.", "eV": {"r²SCAN+rVV10": 1.58, "CCSD(T) on a cluster": 1.93, "HSE06-D3(BJ)": 1.64, "rev-vdW-DF2": 1.42, "RPBE": 1.29, "ωB97M-V on a cluster": 1.89}, "agreement": "The slab's 3 methods with dispersion span 0.22 eV, or 14% of r²SCAN+rVV10's value.", "zero_point_term_to_add_eV": {"r²SCAN+rVV10": -0.11}}, {"quantity": "adsorption energy", "definition": "The energy of the adsorbed complex less that of the reactants apart. It's negative where the gas binds, before it reacts. Only places near the reacting sites were searched.", "eV": {"r²SCAN+rVV10": -0.53, "CCSD(T) on a cluster": -0.44, "HSE06-D3(BJ)": -0.51, "rev-vdW-DF2": -0.52, "RPBE": -0.34, "ωB97M-V on a cluster": -0.47}, "agreement": "The slab's 3 methods with dispersion agree on the sign, and span 0.02 eV, or 4% of r²SCAN+rVV10's value. RPBE, without dispersion, has the same sign as r²SCAN+rVV10.", "zero_point_term_to_add_eV": {"r²SCAN+rVV10": 0.1}}, {"quantity": "reaction energy", "definition": "The energy of the path's end less that of the reactants apart. It's negative where the step releases energy. The product is the minimum in which this path ends, and may not be the lowest.", "eV": {"r²SCAN+rVV10": -0.13, "CCSD(T) on a cluster": -0.06, "HSE06-D3(BJ)": 0.04, "rev-vdW-DF2": -0.01, "RPBE": 0.52, "ωB97M-V on a cluster": -0.19}, "agreement": "The slab's 3 methods with dispersion disagree on the sign, and span 0.17 eV, or 131% of r²SCAN+rVV10's value. RPBE, without dispersion, has the opposite sign to r²SCAN+rVV10.", "zero_point_term_to_add_eV": {"r²SCAN+rVV10": 0.06}}, {"quantity": "reaction energy to the lowest product found", "definition": "The same equation's energy, to the lowest product found, which was built from another form of it by exchanging two groups on the reacting atom, and relaxed by DFT. No path to that product was calculated. This case's series take this value. Its route or site: directly. In it Si49 is bonded to F87, N84, Si56 and Si46; Si58 is bonded to H81, H88, Si40 and Si51; F87 is bonded to Si49; H88 is bonded to Si58.", "eV": {"r²SCAN+rVV10": -0.32, "HSE06-D3(BJ)": -0.12, "rev-vdW-DF2": -0.19, "RPBE": 0.33}, "agreement": "The slab's 3 methods with dispersion agree on the sign, and span 0.20 eV, or 62% of r²SCAN+rVV10's value. RPBE, without dispersion, has the opposite sign to r²SCAN+rVV10."}], "rate_constants": {"about": "log₁₀ of rates in s⁻¹ over one saddle at one site, by harmonic transition-state theory. Each takes its method's energies, and r²SCAN+rVV10's quantum vibrations of the atoms that the zero-point terms cover, with those under 50 cm⁻¹ raised to that. The spread is that of the methods with dispersion. It isn't the whole error, since tunnelling, other paths, anharmonic motion and the other atoms' entropy are left out. None is given where a barrier is too low for the theory, or from a molecule that the method binds by under 3kT. They haven't been checked against measurements, and aren't rates of growth or etching.", "tables": [{"of": "From the gas over the saddle. It's for a free site and an ideal gas at 1 Torr, and holds while adsorbed molecules mostly desorb again. None is given where they would mostly fill the site.", "rates": [{"celsius": 25, "log10_per_second": {"r²SCAN+rVV10": -21.0, "CCSD(T) on a cluster": -28.2, "HSE06-D3(BJ)": -25.1, "rev-vdW-DF2": -20.3, "RPBE": -27.2, "ωB97M-V on a cluster": -25.3}, "spread_in_decades": 7.9}, {"celsius": 250, "log10_per_second": {"r²SCAN+rVV10": -11.0, "CCSD(T) on a cluster": -15.1, "HSE06-D3(BJ)": -13.3, "rev-vdW-DF2": -10.6, "RPBE": -14.5, "ωB97M-V on a cluster": -13.4}, "spread_in_decades": 4.5}, {"celsius": 600, "log10_per_second": {"r²SCAN+rVV10": -5.5, "CCSD(T) on a cluster": -8.0, "HSE06-D3(BJ)": -6.9, "rev-vdW-DF2": -5.3, "RPBE": -7.7, "ωB97M-V on a cluster": -7.0}, "spread_in_decades": 2.7}]}, {"of": "From the adsorbed complex over the saddle. The molecule can desorb instead, so this doesn't rank gases by how readily they react.", "rates": [{"celsius": 25, "log10_per_second": {"r²SCAN+rVV10": -19.0, "CCSD(T) on a cluster": -24.6, "HSE06-D3(BJ)": -22.8, "rev-vdW-DF2": -18.1, "RPBE": -22.0, "ωB97M-V on a cluster": -22.3}, "spread_in_decades": 6.5}, {"celsius": 250, "log10_per_second": {"r²SCAN+rVV10": -5.5, "CCSD(T) on a cluster": -8.8, "HSE06-D3(BJ)": -7.7, "rev-vdW-DF2": -5.1, "RPBE": -7.3, "ωB97M-V on a cluster": -7.4}, "spread_in_decades": 3.7}, {"celsius": 600, "log10_per_second": {"r²SCAN+rVV10": 1.7, "CCSD(T) on a cluster": -0.3, "HSE06-D3(BJ)": 0.4, "rev-vdW-DF2": 1.9, "RPBE": 0.6, "ωB97M-V on a cluster": 0.5}, "spread_in_decades": 2.2}]}, {"of": "Backwards from the path's end over the saddle.", "rates": [{"celsius": 25, "log10_per_second": {"r²SCAN+rVV10": -12.2, "CCSD(T) on a cluster": -18.2, "HSE06-D3(BJ)": -13.4, "rev-vdW-DF2": -9.5, "RPBE": -7.4, "ωB97M-V on a cluster": -17.5}, "spread_in_decades": 8.7}, {"celsius": 250, "log10_per_second": {"r²SCAN+rVV10": -1.3, "CCSD(T) on a cluster": -4.8, "HSE06-D3(BJ)": -2.0, "rev-vdW-DF2": 0.2, "RPBE": 1.4, "ωB97M-V on a cluster": -4.3}, "spread_in_decades": 5.0}, {"celsius": 600, "log10_per_second": {"r²SCAN+rVV10": 4.5, "CCSD(T) on a cluster": 2.5, "HSE06-D3(BJ)": 4.1, "rev-vdW-DF2": 5.4, "RPBE": 6.2, "ωB97M-V on a cluster": 2.7}, "spread_in_decades": 2.9}]}]}, "states": {"about": "All of these are r²SCAN+rVV10's, unless a key names another method. An atom's number is its place in the cell, and a bonded neighbour is any atom within about 1.3 times the sum of the covalent radii, which at a saddle can be a mere contact. Energies count from the surface before the step, with any arriving gas far away. An imaginary wavenumber is from DFT's curvature along a direction that the optimiser's model gave, so its size is roughly a lower limit. Stiff vibrations are the harmonic ones above 1300 cm⁻¹, of the atoms around the reacting bonds alone. A slab's gap and edges are those of the whole thin slab at its k-points, surface states and underside included, so they aren't the material's own. Those points omit Γ, so they can overstate even the slab's gap, and serve only to compare states. Where a molecule has no bound empty level, its LUMO is a state of its box. The dipole is the whole cell's, and is positive where its positive end is on top. Bader's charges are left out where their basins were doubtful, and on a slab with covalent bonds between like atoms, where their signs can mislead. Hirshfeld's are on another scale, and are usually several times smaller. ", "in_order": [{"state": "the surface before the step", "is": "a minimum", "lengths_Å": {"Si49–Si58": 2.34}, "stiff_vibrations_per_cm": [1561, 2135, 2144, 2146, 3504, 3590], "bonded_neighbours_Å": {"Si49": "N84 1.73, Si58 2.34, Si56 2.34, Si46 2.37", "Si58": "H81 1.50, Si49 2.34, Si51 2.35, Si40 2.35"}, "hirshfeld_charges_e": {"Si49": 0.14, "Si58": 0.06}, "gap_eV": {"r²SCAN+rVV10": 2.07, "HSE06-D3(BJ)": 2.5}, "band_edges_from_the_vacuum_eV": {"r²SCAN+rVV10": {"highest_filled": -5.25, "lowest_empty": -3.18}, "HSE06-D3(BJ)": {"highest_filled": -5.5, "lowest_empty": -3.0}}, "dipole_e_Å": 0.03}, {"state": "the arriving gas", "is": "a molecule of HF", "lengths_Å": {"F87–H88": 0.92}, "stiff_vibrations_per_cm": [4055], "bonded_neighbours_Å": {"F87": "H88 0.92", "H88": "F87 0.92"}, "hirshfeld_charges_e": {"F87": -0.22, "H88": 0.22}, "homo_lumo_gap_eV": {"r²SCAN+rVV10": 9.72, "HSE06-D3(BJ)": 10.73}}, {"state": "the adsorbed complex", "is": "a minimum off the path, the lowest that was found with the gas whole, which may lie at another site", "energy_eV": -0.53, "lengths_Å": {"F87–H88": 0.97, "H88–N84": 1.66, "H88–Si49": 2.69}, "stiff_vibrations_per_cm": [1563, 2139, 2165, 2168, 3098, 3446, 3523], "bonded_neighbours_Å": {"Si49": "N84 1.77, Si58 2.34, Si56 2.34, Si46 2.36", "N84": "H86 1.02, H85 1.02, Si49 1.77", "F87": "H88 0.97", "H88": "F87 0.97"}, "hirshfeld_charges_e": {"Si49": 0.15, "N84": -0.24, "F87": -0.27, "H88": 0.1}, "gap_eV": {"r²SCAN+rVV10": 2.07, "HSE06-D3(BJ)": 2.51}, "dipole_e_Å": -0.38}, {"state": "the path's start", "is": "a minimum", "energy_eV": -0.23, "lengths_Å": {"Si49–F87": 3.44, "Si58–H88": 2.7, "F87–H88": 0.93, "Si49–Si58": 2.36}}, {"state": "the saddle", "is": "a saddle", "energy_eV": 1.45, "lengths_Å": {"Si49–F87": 2.0, "Si58–H88": 1.7, "F87–H88": 1.3, "Si49–Si58": 2.69}, "angles_deg": {"H88–F87–Si49": 60, "Si58–Si49–F87": 78, "F87–H88–Si58": 175, "Si49–Si58–H88": 40}, "imaginary_wavenumber_per_cm": 872, "stiff_vibrations_per_cm": [1458, 1552, 2099, 2157, 2169, 3562, 3665], "bonded_neighbours_Å": {"Si49": "N84 1.69, H88 1.77, F87 2.00, Si56 2.34, Si46 2.48, Si58 2.69", "Si58": "H81 1.50, H88 1.70, Si51 2.33, Si40 2.33, Si49 2.69", "F87": "Si49 2.00", "H88": "Si58 1.70, Si49 1.77"}, "hirshfeld_charges_e": {"Si49": 0.23, "Si58": 0.08, "F87": -0.2, "H88": 0.02}, "gap_eV": {"r²SCAN+rVV10": 2.04, "HSE06-D3(BJ)": 2.48}, "dipole_e_Å": -0.07}, {"state": "the path's end", "is": "a minimum", "energy_eV": -0.13, "lengths_Å": {"Si49–F87": 1.63, "Si58–H88": 1.5, "F87–H88": 2.28, "Si49–Si58": 3.22}, "stiff_vibrations_per_cm": [1557, 2095, 2149, 2170, 2192, 3537, 3640], "bonded_neighbours_Å": {"Si49": "F87 1.63, N84 1.71, Si56 2.36, Si46 2.42", "Si58": "H81 1.49, H88 1.50, Si40 2.29, Si51 2.33", "F87": "Si49 1.63", "H88": "Si58 1.50"}, "hirshfeld_charges_e": {"Si49": 0.29, "Si58": 0.13, "F87": -0.17, "H88": -0.09}, "gap_eV": {"r²SCAN+rVV10": 2.03, "HSE06-D3(BJ)": 2.47}, "dipole_e_Å": 0.0}]}, "structures": {"about": "Positions in Å of the reacting groups and the atoms that hold them, with the vacuum along +z. The minima and saddles are r²SCAN+rVV10's. The slab is periodic in its plane, so two bonded atoms may be printed a cell apart.", "the path's start": "Si40 7.69 6.81 12.94; Si46 5.76 2.72 12.98; Si49 5.74 4.07 14.91; Si51 9.61 4.09 14.87; Si56 3.84 5.44 14.87; Si58 7.68 5.42 14.81; H81 7.72 6.33 16.02; N84 5.66 3.07 16.32; F87 6.11 5.68 17.93; H88 6.69 5.98 17.27", "the saddle": "Si40 7.67 6.80 12.91; Si46 5.80 2.84 13.09; Si49 5.62 4.11 15.22; Si51 9.63 4.03 14.85; Si56 3.75 5.49 14.88; Si58 7.86 5.55 14.86; H81 8.24 6.56 15.91; N84 5.70 2.74 16.22; F87 5.75 5.11 16.95; H88 6.63 5.33 16.01", "the path's end": "Si40 7.79 6.94 12.82; Si46 5.71 2.67 13.12; Si49 5.34 3.65 15.30; Si51 9.58 4.13 14.83; Si56 3.82 5.43 14.95; Si58 7.81 5.63 14.70; H81 7.58 6.38 15.97; N84 4.48 2.77 16.49; F87 6.73 3.67 16.15; H88 6.52 4.99 14.30"}, "run_times": ["relaxations with the learned potential PET-MAD and D3(BJ) (86 atoms): 76 s on 8 vCPUs (AMD EPYC).", "search for the step's paths with the learned potential PET-MAD and D3(BJ) (88 atoms): 1,613 s on 16 vCPUs (AMD EPYC).", "starts for a second search with the learned potential PET-MAD and D3(BJ) (88 atoms): 360 s on 8 vCPUs (AMD EPYC).", "searches for saddles and their ends with a learned potential, and not DFT (88 atoms): 30 s on one shared H100.", "single points on a second search's paths with the learned potential PET-MAD and D3(BJ) (88 atoms): 20 s on 4 vCPUs (Intel Xeon).", "search for the lowest product with the learned potential PET-MAD and D3(BJ) (88 atoms): 275 s on 16 vCPUs (Intel Xeon).", "first guesses at the step's saddles with the learned potential PET-MAD and D3(BJ) (88 atoms): 215 s on 16 vCPUs (Intel Xeon).", "relaxations with a learned potential, and not DFT (88 atoms): 58 s on one shared H100.", "checks of the proposed structures with the learned potential PET-MAD and D3(BJ) (88 atoms): 24 s on 8 vCPUs (AMD EPYC).", "search for adsorbed complexes with the learned potential PET-MAD and D3(BJ) (88 atoms): 327 s on 16 vCPUs (AMD EPYC).", "single points of a molecule or a capped cluster in HSE06-D3(BJ), ωB97M-V, r²SCAN+rVV10, in a triple-zeta basis, in PySCF, 5 runs (2 to 24 atoms): 10 to 203 s each on 8 vCPUs (AMD EPYC).", "CCSD(T) of a molecule or a capped cluster in a triple-zeta basis, with MP2 in a quadruple-zeta one, in PySCF, 4 runs (22 to 24 atoms): 434 to 779 s each on 16 vCPUs (AMD EPYC).", "CCSD(T) of a molecule or a capped cluster in a triple-zeta basis, with MP2 in a quadruple-zeta one, in PySCF (2 atoms): 10 s on 8 vCPUs (AMD EPYC)."]}